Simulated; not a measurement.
{"formula": "Sr2MgSi2O7", "space_group": "P-42_1m", "property": "relaxed structure and ground state", "method": {"name": "optB88-vdW", "program": "VASP 6.6.1", "in_general": "The crystal is relaxed with density functional theory in VASP, a plane-wave PAW code, using optB88-vdW, a nonlocal van der Waals functional, with spin. DFT starts from a learned potential's guess (PET-MAD or PET-OMat) where that lies near the starting structure, and from the starting structure too where the guess goes far. A few collinear magnetic orders are tried wherever a moment survives, and the relaxation keeps the starting symmetry unless such an order lowers it. All this is at 0 K, for perfectly ordered crystals, without zero-point energy, spin–orbit coupling or a Hubbard U. VASP gives the energies, forces and stresses, and our own optimiser moves the atoms and the cell, with the stress corrected for the finite cutoff."}, "values": {"volume_Å3_per_atom": 13.95, "density_g_per_cm3": 3.65, "formation_energy_eV_per_atom": -3.236, "band_gap_eV": 4.61, "least_direct_gap_eV": 4.87, "magnetic_order": "none"}, "structure": {"cell": {"a": 8.04, "c": 5.182}, "sites": [["Sr", "4e", 0.1652, 0.6652, 0.4924], ["Mg", "2a", 0, 0, 0], ["Si", "4e", 0.3607, 0.8607, 0.0562], ["O", "2c", 0, 0.5, 0.8347], ["O", "4e", 0.36, 0.86, 0.7442], ["O", "8f", 0.0794, 0.189, 0.7998]], "relaxed_in": "optB88-vdW", "starting_structure": "a measured one from the Crystallography Open Database", "before_relaxation": {"space_group": "P-42_1m", "cell": {"a": 8.011, "c": 5.164}, "sites": [["Sr", "4e", 0.1659, 0.6659, 0.4926], ["Mg", "2a", 0, 0, 0], ["Si", "4e", 0.3647, 0.8647, 0.0542], ["O", "2c", 0, 0.5, 0.842], ["O", "4e", 0.3616, 0.8616, 0.7494], ["O", "8f", 0.0788, 0.1947, 0.8111]]}}, "measured": ["Measured at 293 K: a = 8.011 Å and c = 5.164 Å (Endo et al., Inorganic Chemistry, 2010; COD 4317123). The relaxed volume is 1.1% larger. In the measured cell, the relaxed fractional coordinates put every atom within 0.08 Å of its measured place."], "notes_on_the_results": {"notes": ["Relaxed Sr₂MgSi₂O₇: space group P-42_1m, 24 atoms in the primitive cell, 13.95 Å³ per atom, 3.65 g/cm³", "Neighbours: Sr has 8 O at 2.56 to 2.79 Å. Mg has 4 O at 1.95 Å [MgO₄ tetrahedron, angles 106 to 116°]. Si has 4 O (1 at 1.62, 2 at 1.64 and 1 at 1.68 Å) [SiO₄ tetrahedron, angles 102 to 117°]. O1 has 2 Si at 1.68 Å (141° apart) and 2 Sr at 2.58 Å. O2 has 1 Si at 1.62 Å and 3 Sr (1 at 2.57 and 2 at 2.75 Å). O3 has 1 Si at 1.64 Å, 1 Mg at 1.95 Å and 2 Sr at 2.56 and 2.79 Å. The shortest Mg–Si distance is 3.12 Å, Si–Si 3.17 Å, Sr–Si 3.17 Å, Sr–Sr 3.76 Å and Sr–Mg 3.94 Å.", "Formation energy: −3.236 eV per atom, from fcc Sr (space group Fm-3m), hcp Mg (space group P6_3/mmc), Si (space group Fd-3m) and O₂ molecules.", "Magnetism: no moments survive from a start with parallel spins.", "Band gap (optB88-vdW): 4.61 eV, indirect, from Z to Γ. The least direct gap is 4.87 eV, at Γ."]}, "run_times": {"this_calculation": ["VASP, optB88-vdW single point, 2 runs (24 atoms): 96 s (72 k-points) and 2.0 min (16 k-points, spin-polarised, light settings) on 32 vCPUs.", "The learned potential PET-OMat, finite-difference Hessian to precondition DFT's relaxation (24 atoms): 10 s on 4 vCPUs (AMD EPYC).", "VASP, optB88-vdW relaxation (24 atoms, 16 k-points, 3 steps): 4.2 min on 32 vCPUs (AMD EPYC).", "VASP, optB88-vdW single point with band energies (24 atoms, 24 k-points, bands at 51 k-points): 3.6 min on 32 vCPUs (AMD EPYC).", "Together these used 6.1 vCPU-hours."]}}